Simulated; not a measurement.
{"material": "Pm-3m LaZn(100) on Fm-3m NdSe(100)", "family": "joints between two conductors", "design": {"substrate": "NdSe", "film": "LaZn", "fit": 1}, "method": "One abrupt interface between two stoichiometric slabs in vacuum, at 0 K, with the film strained to the substrate. Indices are on the axes of each space group's standard setting. Each crystal was relaxed beforehand in r²SCAN+rVV10 in VASP. The learned potential PET-MAD ranked its faces and endings, and with D3 chose the arrangement, and but for magnetic metals and some other magnets set the film's thinning and inner displacements and each slab's far face, which DFT holds as they are. r²SCAN+rVV10 in our DFT code (PAW, 480 eV, dipole correction) relaxed up to 6 Å on each side of the interface, and the same atoms of each slab alone, for up to three pairs of endings. The values are those of the pair with the highest work of separation less the cost of its two cuts, which is the potential's less what the bare slabs gain in DFT.", "check_against_measurements": {"summary": "The works were compared with published values for 30 pairs. The 6 pairs of solid elements, whose values rest on estimated surface energies, were 0.27 J/m² off (root mean square), but the 24 of a metal on a carbide, nitride or boride, mostly measured as liquid drops and then raised by 28% (the median by which the solid metals' calculated surface energies exceed their liquids' measured surface tensions), were 1.3 J/m² too high on average, and their differences hardly beat predicting none (1.15 against 1.26 J/m²). The work functions of 41 faces, nearly all of elements, were 0.31 eV off, and 0.11 eV too low on average. Works between other compounds, and the distance, are unchecked. About a fifth of the library was added after this comparison: most of its magnets, ordered alloys and semimetals, every crystal of over 24 atoms, and those with Pr, Nd or a noble gas.", "properties": {"work of separation": {"bar": "missed, with an error in a change of 1.18 J/m², against a bar of 0.45 and 1.44 for predicting no change", "least_change_taken_as_resolved": "1.45 J/m²"}, "contact potential": {"bar": "missed, with an error in a change of 0.41 eV, against a bar of 0.30 and 0.82 for predicting no change", "least_change_taken_as_resolved": "0.45 eV"}}}, "warnings": ["The 4f electrons of Nd are held in the core, as for a trivalent atom, by pslibrary's PAW files with an added f projector that was set by agreement with VASP.", "Nothing tests how far the two crystals would react in time, or whether this interface could be grown. Other faces, endings or oxygen contents can give very different values."], "substrate": {"formula": "NdSe", "space_group": "Fm-3m", "lattice_lengths_A": [5.956, 5.956, 5.956], "face": "(100)", "cells_in_the_ending": 1, "outer_planes_before_relaxing": "NdSe, NdSe at 3.0 Å", "on_the_relaxed_bare_face": "each element's outermost atom lies at a depth of 0.0 Å for Se and 0.4 Å for Nd", "bare_work_function_eV": 2.63}, "film": {"formula": "LaZn", "space_group": "Pm-3m", "lattice_lengths_A": [3.736, 3.736, 3.736], "face": "(100)", "cells_in_the_ending": 1, "outer_planes_before_relaxing": "Zn, La at 1.9 Å", "on_the_relaxed_bare_face": "each element's outermost atom lies at a depth of 0.0 Å for Zn and 1.8 Å for La", "note": "The lattice lengths are the unstrained crystal's, and the bare levels the strained film's.", "bare_work_function_eV": 4.11}, "fit": "5 cells of LaZn(100) on 4 of NdSe(100), with [02-1] along [011], in 71.0 Å² and 72 atoms; the film is strained by +0.8% and +0.8% in the plane and −1.1% along its normal", "values": {"work_of_separation_J_per_m2": 1.46, "shortest_distance_across_A": 2.61, "contact_potential_eV": 1.48}, "standard_errors": {}, "definitions": {"work_of_separation_J_per_m2": "The energy to part the interface into two relaxed slabs, with the film still strained.", "shortest_distance_across_A": "The shortest distance between an atom of the substrate and one of the film.", "contact_potential_eV": "The film's work function less the substrate's, on the bare faces that join."}, "search": ["the learned potential PET-MAD, with D3's dispersion, relaxed 32 placings of 2 pairs of endings, and has a work of separation of 1.29 J/m² for this one", "NdSe ends, before relaxing and in one cell of its face, in NdSe, NdSe at 3.0 Å", "LaZn ends, before relaxing and in one cell of its face, in Zn, La at 1.9 Å", "the potential has no spin, and was given La in place of Nd"], "other_endings": ["in the same DFT with LaZn ending in La, Zn at 1.9 Å, which ranks 0.29 J/m² behind: contact potential +0.24 eV and work of separation 1.19 J/m², with a bare work function of 2.88 eV for LaZn and La–Se nearest across (its joined cell's furthest atom, of La, moved 0.69 Å)"], "bonding": "shortest distance across 2.61 Å (Zn–Se, the film's atom first); contacts within 1.17 times their covalent radii and 0.7 Å of both atoms' shortest: Zn–Se 2.8 per nm² at 2.61–2.81 Å, Zn–Nd 8.5 per nm² at 2.95–3.57 Å, La–Se 1.4 per nm² at 3.33 Å", "structure": {"cell_A": [[8.423, 0.0, 0.0], [0.0, 8.423, 0.0], [0.0, 0.0, 38.4]], "symbols": "Nd Se Nd Se Nd Se Nd Se Nd Se Nd Se Nd Se Nd Se Nd Se Nd Se Nd Se Nd Se Nd Se Nd Se Nd Se Nd Se La Zn La Zn La Zn La Zn La Zn La Zn La Zn La Zn La Zn La Zn La Zn La Zn La Zn La Zn La Zn La Zn La Zn La Zn La Zn La Zn", "substrate_atoms": 32, "positions_from_the_learned_potential_A": [[2.1, 2.11, 7.33], [8.42, 0.01, 7.01], [8.42, 0.0, 10.2], [2.11, 2.11, 10.24], [2.11, 2.11, 13.2], [0.0, 0.0, 13.35], [0.06, 8.42, 16.5], [2.15, 2.16, 16.14], [2.1, 6.32, 7.33], [8.42, 4.22, 7.01], [8.42, 4.21, 10.2], [2.11, 6.32, 10.24], [2.1, 6.31, 13.19], [8.42, 4.21, 13.39], [8.37, 4.15, 16.77], [2.11, 6.27, 16.12], [6.32, 2.11, 7.33], [4.21, 0.01, 7.01], [4.21, 0.0, 10.2], [6.32, 2.11, 10.24], [6.32, 2.1, 13.21], [4.21, 8.42, 13.39], [4.2, 0.03, 16.71], [6.29, 2.09, 16.16], [6.32, 6.32, 7.33], [4.21, 4.22, 7.01], [4.21, 4.21, 10.2], [6.32, 6.32, 10.24], [6.32, 6.32, 13.28], [4.22, 4.22, 13.39], [4.2, 4.27, 16.82], [6.33, 6.36, 16.41], [6.4, 6.65, 31.39], [5.56, 4.13, 29.76], [6.4, 6.66, 27.85], [5.56, 4.13, 26.07], [6.4, 6.66, 24.22], [5.84, 4.29, 22.19], [6.6, 6.68, 19.71], [5.87, 3.79, 19.33], [8.09, 3.28, 31.39], [7.25, 0.76, 29.76], [8.09, 3.29, 27.85], [7.25, 0.76, 26.07], [8.09, 3.29, 24.22], [7.18, 0.71, 22.45], [0.05, 3.57, 20.68], [7.15, 1.48, 18.88], [3.03, 4.97, 31.39], [2.19, 2.44, 29.76], [3.03, 4.97, 27.85], [2.19, 2.45, 26.07], [3.03, 4.98, 24.22], [2.21, 2.37, 22.56], [3.2, 4.74, 20.75], [2.25, 2.32, 18.8], [4.72, 1.6, 31.39], [3.88, 7.5, 29.76], [4.72, 1.6, 27.85], [3.88, 7.5, 26.07], [4.72, 1.61, 24.22], [3.97, 7.36, 22.24], [4.69, 1.48, 20.77], [3.61, 7.36, 19.43], [1.35, 8.33, 31.39], [0.51, 5.81, 29.76], [1.35, 8.34, 27.85], [0.51, 5.82, 26.07], [1.35, 8.34, 24.22], [0.41, 5.95, 22.48], [1.06, 0.0, 20.65], [1.39, 6.12, 18.71]], "relaxed_positions_A": [[2.1, 2.11, 7.33], [8.42, 0.01, 7.01], [8.42, 0.0, 10.2], [2.11, 2.11, 10.24], [2.12, 2.13, 13.08], [0.02, 0.02, 13.32], [0.12, 8.42, 16.5], [2.17, 2.17, 15.98], [2.1, 6.32, 7.33], [8.42, 4.22, 7.01], [8.42, 4.21, 10.2], [2.11, 6.32, 10.24], [2.12, 6.33, 13.1], [8.43, 4.23, 13.35], [8.39, 4.18, 16.64], [2.15, 6.33, 16.02], [6.32, 2.11, 7.33], [4.21, 0.01, 7.01], [4.21, 0.0, 10.2], [6.32, 2.11, 10.24], [6.33, 2.12, 13.11], [4.22, 8.44, 13.34], [4.29, 0.1, 16.63], [6.34, 2.14, 16.03], [6.32, 6.32, 7.33], [4.21, 4.22, 7.01], [4.21, 4.21, 10.2], [6.32, 6.32, 10.24], [6.33, 6.34, 13.16], [4.24, 4.23, 13.33], [4.21, 4.33, 16.64], [6.36, 6.38, 16.19], [6.37, 6.6, 31.33], [5.54, 4.08, 29.71], [6.38, 6.61, 27.79], [5.53, 4.08, 26.01], [6.38, 6.61, 24.17], [5.78, 4.26, 22.11], [6.52, 6.6, 19.5], [5.8, 3.65, 19.04], [8.06, 3.23, 31.33], [7.22, 0.71, 29.71], [8.06, 3.24, 27.79], [7.22, 0.71, 26.01], [8.06, 3.24, 24.17], [7.12, 0.6, 22.33], [-0.02, 3.48, 20.52], [7.03, 1.32, 18.73], [3.0, 4.91, 31.33], [2.17, 2.39, 29.71], [3.01, 4.92, 27.79], [2.16, 2.4, 26.01], [3.01, 4.92, 24.17], [2.13, 2.36, 22.49], [3.18, 4.66, 20.58], [2.28, 2.33, 18.58], [4.69, 1.54, 31.33], [3.85, 7.45, 29.71], [4.69, 1.55, 27.79], [3.85, 7.45, 26.01], [4.69, 1.55, 24.17], [3.96, 7.27, 22.12], [4.59, 1.43, 20.64], [3.52, 7.29, 19.19], [1.32, 8.28, 31.33], [0.48, 5.76, 29.71], [1.32, 8.29, 27.79], [0.48, 5.77, 26.01], [1.32, 8.29, 24.17], [0.32, 5.94, 22.27], [1.06, 0.06, 20.51], [1.22, 6.07, 18.66]], "largest_force_eV_per_A": 0.028}, "run_times": ["structure search with the learned potential PET-MAD and D3 (72 atoms): 92 s on 16 vCPUs (AMD EPYC).", "r²SCAN+rVV10 relaxation of a slab in our DFT code, 3 runs (40 to 72 atoms): 198 to 1,532 s each on 16 vCPUs (Intel Xeon).", "r²SCAN+rVV10 single point of a slab in our DFT code, 3 runs (40 to 72 atoms): 207 to 1,224 s each on 16 vCPUs (Intel Xeon).", "r²SCAN+rVV10 relaxation of a slab in our DFT code, 2 runs (32 to 72 atoms): 23 to 346 s each on 16 vCPUs (AMD EPYC, Intel Xeon).", "r²SCAN+rVV10 single point of a slab in our DFT code, 2 runs (32 to 72 atoms): 22 to 189 s each on 16 vCPUs (AMD EPYC, Intel Xeon)."]}